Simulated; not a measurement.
{"formula": "AgAu6In", "space_group": "Amm2", "property": "Bader charges", "method": {"name": "r²SCAN, with Bader's analysis of the density", "program": "our DFT code", "known_error": "In our tests on over 100 crystals, our DFT code's and VASP's mean charges of an element differed by 0.01 e in the median, and by about 0.3 e at most, in perchlorates, where our DFT code's match a calculation with all the electrons."}, "notes": ["Sites are numbered by element in the order of the structure's list, and are given only where an element's atoms differ by 0.05 e or more.", "A Bader charge is not an oxidation state: in a salt it's usually smaller, and in an alloy it also counts how the atoms share the space.", "Our own script averages the atoms' charges, and gives any maximum of the density on a bond between two like atoms of a non-metal or metalloid to those atoms.", "Electrons between the atoms, as in an electride, count as an atom's unless the density has a maximum there.", "The values leave out spin–orbit coupling."], "values": {"mean_charges_e": {"Ag": 0.22, "Au": -0.19, "In": 0.89}, "charges_of_unlike_sites_e": {"Au1": -0.17, "Au2": -0.09, "Au3": -0.22, "Au4": -0.21}, "mean_basin_volumes_Å3": {"Ag": 15.7, "Au": 18.7, "In": 15.4}}, "structure": {"cell": {"a": 4.115, "b": 8.311, "c": 8.385}, "sites": [["Ag", "2a", 0, 0, 0], ["Au", "2a", 0, 0, 0.4919], ["Au", "2b", 0.5, 0, 0.2438], ["Au", "4d", 0, 0.248, 0.743], ["Au", "4e", 0.5, 0.2447, 0.9897], ["In", "2b", 0.5, 0, 0.7382]], "relaxed_in": "r²SCAN", "starting_structure": "a calculated one from the Alexandria database"}, "ground_state": {"method": "r²SCAN", "program": "our DFT code", "energy_above_hull_meV_per_atom": 16, "magnetic_order": "none"}, "run_times": {"this_property": ["Our DFT code, r²SCAN single point with Bader charges (8 atoms, 600 k-points): 56 s on 4 vCPUs (AMD EPYC)."]}}